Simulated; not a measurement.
{"formula": "CdO", "space_group": "Fm-3m", "property": "the electronic and static permittivities, Born charges and optical vibrations at Γ", "method": {"name": "a repeat of the dielectric response, starting from the crystal as relaxed in r²SCAN", "program": "VASP 6.6.1", "as_run": ["The electronic permittivity wasn't repeated. In r²SCAN the gap is only 0.10 eV, which is under the limit that we set for relying on the response to a field. The ions' part of the permittivity wasn't repeated."], "the_first_calculation_in_general": "Perturbation theory gives the electronic permittivity and, except in most magnets, the Born charges. Where it can't take the ground state's functional, another stands in. Harmonic vibrations give the ions' part. Against measurements, r²SCAN's electronic permittivity was typically 5% off (HSE06's 2%), at worst 31% high or 66% low, and the top frequency 3%. Across 120 crystals, r²SCAN's static permittivity was typically 4% off below 20, and 21% above. Our DFT code gives the electrons' response and force constants. A repeat uses VASP. Our own scripts take slopes where runs give only forces or Berry phases, impose symmetry and sum rules, find the modes, and apply Gonze and Lee's formulas."}, "caution": "Some of these results are doubtful; see the notes after them.", "structure": {"cell": {"a": 4.706}, "sites": [["Cd", "4a", 0, 0, 0], ["O", "4b", 0.5, 0.5, 0.5]], "relaxed_in": "r²SCAN", "starting_structure": "a measured one from the Crystallography Open Database"}, "values": {"lowest_optical_vibration_at_Γ_in_cm⁻¹": 263, "highest_vibration_at_Γ_without_the_longitudinal_shift_in_cm⁻¹": 263}, "notes_on_the_results": {"notes": ["The electronic permittivity wasn't repeated. In r²SCAN the gap is only 0.10 eV, which is under the limit that we set for relying on the response to a field. The ions' part of the permittivity wasn't repeated.", "The Born charges weren't repeated either, so only the lowest and highest transverse frequencies count as repeated.", "VASP calculated the vibrations at Γ from displacements in r²SCAN, for the crystal as our DFT code relaxed it.", "Optical vibrations at Γ in cm⁻¹: 263 (×3). Its kinetic energy is 88% O and 12% Cd. In a polar crystal these are the transverse frequencies."]}, "run_times": {"this_calculation": ["VASP, r²SCAN forces in one displaced cell for Γ phonons, 2 runs (2 atoms, 20×20×20 k-mesh): 41 to 67 s each on 16 vCPUs (AMD EPYC)."]}}